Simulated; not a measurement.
{"formula": "RePCl9", "space_group": "P-1", "property": "band gap and magnetic moments under pressure", "method": {"name": "r²SCAN+rVV10, from cells of slightly less and more volume with the shape and atoms relaxed, at 0 K", "program": "dft", "known_error": "In our tests of r²SCAN on nine mostly stiff crystals without moments, the gap's dE/d ln V was on average 1.0 eV from the measured one and its dE/dP 7 meV per GPa, though a soft crystal's error per GPa can be many times that, and those tests say nothing of a magnet's slopes."}, "notes": ["Its molecules, chains or layers are only weakly bound to one another, so the modulus, and any slope per GPa, is rough.", "The slopes leave out spin–orbit coupling, which can change them.", "The remaining notes are on the crystal's structure and ground state.", "Without a U, the gap in r²SCAN+rVV10 of a compound with moments on an open d shell can be several times too narrow.", "With spin–orbit coupling a gap in r²SCAN+rVV10 is usually too narrow, so it needn't be nearer the real one than the gap without.", "The magnetic orders were compared without spin–orbit coupling, which is strong on Re, and can change which is lowest.", "r²SCAN+rVV10 can choose the wrong magnetic order, or give one to a crystal that really has none."], "caution": "Some of these results are doubtful; see the notes after them.", "structure": {"cell": {"a": 6.78, "b": 8.893, "c": 9.302, "alpha": 100.25, "beta": 95.46, "gamma": 96.22}, "sites": [["Re", "2i", 0.1135, 0.1285, 0.1731], ["P", "2i", 0.4517, 0.3149, 0.7212], ["Cl", "2i", 0.0168, 0.7438, 0.6251], ["Cl", "2i", 0.084, 0.3393, 0.0579], ["Cl", "2i", 0.1287, 0.9126, 0.2844], ["Cl", "2i", 0.2199, 0.9853, 0.9489], ["Cl", "2i", 0.2381, 0.4463, 0.7303], ["Cl", "2i", 0.337, 0.5947, 0.3779], ["Cl", "2i", 0.3458, 0.1111, 0.6115], ["Cl", "2i", 0.4431, 0.2153, 0.2601], ["Cl", "2i", 0.4406, 0.6946, 0.0798]], "relaxed_in": "r²SCAN+rVV10", "starting_structure": "a measured one from the Crystallography Open Database"}, "values": {"gap_slope_with_pressure_meV_per_GPa": -49.2, "gap_slope_with_log_volume_eV": 0.72, "least_direct_gap_slope_with_log_volume_eV": 0.67, "log_moment_slope_with_log_volume": 0.05, "hydrostatic_bulk_modulus_GPa": 14.5}, "ground_state": {"method": "r²SCAN+rVV10", "program": "dft", "energy_above_hull_meV_per_atom": 0, "band_gap_eV": 1.69, "band_gap_with_spin_orbit_eV": 1.55, "magnetic_order": "antiferromagnetic"}, "notes_on_the_results": {"notes": ["With 2% less and more volume (steps of 0.02 in ln V), and the shape and atoms relaxed, in the same magnetic order, the pressure changes by +0.32 and −0.27 GPa, which is a bulk modulus of 14.5 GPa. Each 1% of volume changes a by 0.41%, b by 0.29% and c by 0.33%, and the angles too.", "The r²SCAN+rVV10 gap changes by −16 meV when squeezed and by +13 meV when stretched, so dE/d ln V is 0.72 eV and dE/dP is −49.2 meV per GPa.", "The least direct gap changes by −15 meV when squeezed and by +12 meV when stretched, so its dE/d ln V is 0.67 eV and its dE/dP is −45.8 meV per GPa.", "The integral of the spin density's size, which is 0.29 μB per atom, changes by −0.10% when squeezed and by +0.09% when stretched, so d ln m/d ln V is 0.05.", "A slope of under 1 eV in the volume is within the method's error, so even its sign is unsure.", "The remaining notes are on the crystal's structure and ground state.", "The ground state's band edges weren't searched for again with spin–orbit coupling, so its gap with that may be too wide."]}, "run_times": {"this_property": ["r²SCAN+rVV10 relaxation in a fixed cell, 9 runs (44 atoms, 48 k-points, spin-polarised): from 56 s (1 step) to 4.1 min (5 steps) on 16 vCPUs, summing to 21 min.", "r²SCAN+rVV10 single point with band energies, 3 runs (44 atoms, 48 k-points, bands at 71 k-points, spin-polarised): 3.6 to 5.2 min each on 16 vCPUs (Intel Xeon), summing to 13 min.", "Together these used 9.0 vCPU-hours."]}}